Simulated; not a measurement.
{"formula": "Ag4Al5", "space_group": "P-1", "property": "electric field gradients and quadrupole couplings", "method": {"name": "r²SCAN", "program": "dft", "known_error": "In our tests on 74 crystals, 83 quadrupole couplings of various elements lay typically 10% from the measured ones, and within 25% four times in five, though small ones can be far off."}, "notes": ["The gradients are for atoms at rest. Vzz is the tensor's principal value of largest size. A coupling is the size of eQVzz/h, for the isotope's tabulated quadrupole moment Q (Stone, IAEA, INDC(NDS)-0833, 2021). A site's number counts its element's sites in the structure's order."], "caution": "Some of these results are doubtful; see the notes after them.", "structure": {"cell": {"a": 4.997, "b": 5.001, "c": 7.319, "alpha": 70.77, "beta": 89.83, "gamma": 60.48}, "sites": [["Ag", "2i", 0.0995, 0.1258, 0.324], ["Ag", "2i", 0.4321, 0.4532, 0.3265], ["Al", "1a", 0, 0, 0], ["Al", "2i", 0.2279, 0.2166, 0.6632], ["Al", "2i", 0.3361, 0.3284, 0.9991]], "relaxed_in": "r²SCAN", "starting_structure": "a calculated one from the Alexandria database"}, "values": {"sites": {"Ag1": {"Vzz_1e21_V_per_m2": 1.5, "asymmetry": 0.66}, "Ag2": {"Vzz_1e21_V_per_m2": 1.21, "asymmetry": 0.44}, "Al1": {"Vzz_1e21_V_per_m2": -0.72, "asymmetry": 0.52, "Vzz_axis": "at 16° to its shortest bond (to Ag)", "isotope": "27Al", "quadrupole_coupling_size_MHz": 2.54, "highest_NQR_line_MHz": 0.728}, "Al2": {"Vzz_1e21_V_per_m2": -1.24, "asymmetry": 0.29, "Vzz_axis": "at 34° to its shortest bond (to Ag)", "isotope": "27Al", "quadrupole_coupling_size_MHz": 4.4, "highest_NQR_line_MHz": 1.3}, "Al3": {"Vzz_1e21_V_per_m2": -0.59, "asymmetry": 0.65, "Vzz_axis": "at 26° to its shortest bond (to Ag)", "isotope": "27Al", "quadrupole_coupling_size_MHz": 2.08, "highest_NQR_line_MHz": 0.584}}}, "ground_state": {"method": "r²SCAN", "program": "dft", "energy_above_hull_meV_per_atom": 38, "magnetic_order": "none"}, "notes_on_the_results": {"notes": ["By Löwdin's projections, Al1's p orbital along the axis of Vzz holds 0.87 electrons, and the two across it 0.70 each on average; Al2's p orbital along the axis of Vzz holds 0.80 electrons, and the two across it 0.84 each on average; Al3's p orbital along the axis of Vzz holds 0.87 electrons, and the two across it 0.71 each on average. These counts move charge from anions to cations, so they compare only between sites with like neighbours, and to about 0.03 electron. In our tests an imbalance of under 0.2 electron followed the gradient poorly.", "At Ag1 and Ag2, a coarser mesh of k-points may change the gradient by up to a quarter, or by 0.04 × 10²¹ V/m² where it is small."]}, "run_times": {"this_property": ["r²SCAN single point with electric field gradients, 2 runs (9 atoms): 24 s (1,456 k-points) and 38 s (2,720 k-points) on 16 vCPUs (AMD EPYC).", "r²SCAN single point (9 atoms, 600 k-points): 16 s on 16 vCPUs (AMD EPYC).", "Together these used 21 vCPU-minutes."]}}